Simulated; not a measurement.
{"formula": "BaCa2Ag9", "space_group": "R-3m", "property": "relaxed structure and formation energy", "method": {"name": "r²SCAN", "program": "dft", "known_error": "On alloys and other crystals with few anions or none in our tests, it missed measured formation enthalpies by 0.05 eV per atom and volumes by 1.5% on average. Its competing phases and elements may have used any of our builds. Put on one zero, their energies agreed within 0.13 meV per atom in nine of ten, but about one magnetic run in fifty ended in another state."}, "notes": ["A learned potential took the relaxation's first steps, and DFT finished it. No distortion of lower symmetry was looked for, except any that an order of spins or orbitals brings, so the crystal may be unstable against one.", "The hull is built from a list of measured and predicted phases of these elements, in the same method. Most of those were relaxed by a learned potential and then loosely by DFT, which in a few left the potential's cell as it was.", "In our tests the cohesive energies of 22 transition metals missed by 0.4 eV per atom on average, and a compound carries its elements' errors in proportion.", "The states at the Fermi level are averaged over about 0.1 eV.", "A label such as Ag1 counts that element's sites, in the structure's order.", "The formation energy is relative to bcc Ba, fcc Ca and fcc Ag.", "Our list of phases has no other structure of this formula, so none was compared."], "structure": {"cell": {"a": 5.781, "c": 27.7}, "sites": [["Ba", "3a", 0, 0, 0], ["Ca", "6c", 0, 0, 0.1446], ["Ag", "3b", 0, 0, 0.5], ["Ag", "6c", 0, 0, 0.3328], ["Ag", "18h", 0.1657, 0.8343, 0.2483]], "relaxed_in": "r²SCAN", "before_relaxation": {"source": "a calculated one from the Alexandria database", "space_group": "R-3m", "cell": {"a": 5.839, "c": 28.05}, "sites": [["Ba", "3a", 0, 0, 0], ["Ca", "6c", 0, 0, 0.1445], ["Ag", "3b", 0, 0, 0.5], ["Ag", "6c", 0, 0, 0.333], ["Ag", "18h", 0.1654, 0.8346, 0.248]]}}, "values": {"formation_energy_eV_per_atom": -0.22, "energy_above_hull_meV_per_atom": 16, "cohesive_energy_eV_per_atom": 2.89, "band_gap_eV": 0.0, "states_at_fermi_level_per_eV_per_atom": 0.35, "unenhanced_sommerfeld_coefficient_mJ_per_K2_per_mol_of_atoms": 0.82, "density_g_per_cm3": 7.38, "volume_Å3_per_atom": 22.27, "magnetic_order": "none", "dimensions_of_bonding": 3, "is_polar": false, "nearest_neighbours_Å": {"Ag–Ag": 2.82, "Ca–Ag": 3.32, "Ba–Ag": 3.34}, "neighbours": {"Ba": "18 Ag (6 at 3.34 and 12 at 3.73 Å) and 2 Ca at 4.01 Å", "Ca": "12 Ag (3 at 3.32, 6 at 3.33 and 3 at 3.39 Å), 3 Ca at 3.55 Å and 1 Ba at 4.01 Å", "Ag1": "6 Ag at 2.82 Å and 6 Ca at 3.39 Å [icosahedron]", "Ag2": "9 Ag (3 at 2.87, 3 at 2.90 and 3 at 3.34 Å) and 3 Ba at 3.34 Å", "Ag3": "7 Ag at 2.82 to 2.91 Å, 3 Ca (1 at 3.32 and 2 at 3.33 Å) and 2 Ba at 3.73 Å [icosahedron]"}, "lowest_mixture_of_other_formulas": [{"formula": "Ca2Ag7", "space_group": "Cmcm", "share_of_atoms": 0.75, "formation_energy_eV_per_atom": -0.218, "structure_is_from": "the Materials Project"}, {"formula": "BaAg2", "space_group": "P6/mmm", "share_of_atoms": 0.25, "formation_energy_eV_per_atom": -0.291, "structure_is_from": "the Materials Project"}], "energy_above_that_mixture_meV_per_atom": 16}, "notes_on_the_results": {"notes": ["The BaAg₂ in the mixture lies 7 meV per atom below a measured form, which is in space group Imma (COD 2009180).", "The relaxed crystal is itself among the listed phases, one from Alexandria.", "No lower state came from starting with parallel spins."]}, "run_times": {"relaxation_and_ground_state": ["The learned potential PET-MAD, first guess at the structure, which DFT may not use (12 atoms): 12 s on 4 vCPUs (AMD EPYC).", "r²SCAN single point, 5 runs (12 atoms): from 8 s (108 k-points, light settings) to 18 s (392 k-points) on 4 vCPUs (AMD EPYC), summing to 69 s.", "r²SCAN relaxation, 2 runs (12 atoms): 9 s (196 k-points, 5 steps) and 16 s (392 k-points, 4 steps) on 16 vCPUs (AMD EPYC).", "r²SCAN single point with band energies (12 atoms, 196 k-points, bands at 98 k-points): 13 s on 16 vCPUs (AMD EPYC).", "Together these used 16 vCPU-minutes."]}}